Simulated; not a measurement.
{"formula": "SrAg2GeSe2S2", "space_group": "C2", "property": "electric field gradients and quadrupole couplings", "method": {"name": "r²SCAN", "program": "dft", "known_error": "In our tests on 74 crystals, 83 quadrupole couplings of various elements lay typically 10% from the measured ones, and within 25% four times in five, though small ones can be far off."}, "notes": ["The gradients are for atoms at rest. Vzz is the tensor's principal value of largest size. A coupling is the size of eQVzz/h, for the isotope's tabulated quadrupole moment Q (Stone, IAEA, INDC(NDS)-0833, 2021).", "The remaining notes are on the crystal's structure and ground state.", "r²SCAN puts Cu's and Ag's filled d levels too high, so such a compound's gap is typically 0.6 to 1.1 eV too narrow, and can close."], "caution": "Some of these results are doubtful; see the notes after them.", "values": {"sites": {"Ag": {"Vzz_1e21_V_per_m2": -12.1, "asymmetry": 0.8}, "Sr": {"Vzz_1e21_V_per_m2": -3.07, "asymmetry": 0.21, "isotope": "87Sr", "quadrupole_coupling_size_MHz": 22.7, "highest_NQR_line_MHz": 3.76}, "Ge": {"Vzz_1e21_V_per_m2": 1.65, "asymmetry": 0.44, "isotope": "73Ge", "quadrupole_coupling_size_MHz": 7.82, "highest_NQR_line_MHz": 1.28}, "Se": {"Vzz_1e21_V_per_m2": 28.7, "asymmetry": 0.58}, "S": {"Vzz_1e21_V_per_m2": 12.8, "asymmetry": 0.55, "Vzz_axis": "towards a neighbouring Ge", "isotope": "33S", "quadrupole_coupling_size_MHz": 21.4, "highest_NQR_line_MHz": 11.2}}}, "structure": {"cell": {"a": 10.447, "b": 7.096, "c": 6.952, "beta": 131.37}, "sites": [["Ag", "4c", 0.1927, 0, 0.207], ["Sr", "2a", 0, 0.4992, 0], ["Ge", "2b", 0, 0.0142, 0.5], ["Se", "4c", 0.1662, 0.8131, 0.8604], ["S", "4c", 0.1661, 0.1918, 0.4793]], "relaxed_in": "r²SCAN", "starting_structure": "a calculated one from the Open Quantum Materials Database"}, "ground_state": {"method": "r²SCAN", "program": "dft", "energy_above_hull_meV_per_atom": 8, "magnetic_order": "none"}, "notes_on_the_results": {"notes": ["By Löwdin's projections, S's p orbital along the axis of Vzz holds 1.32 electrons, and the two across it 1.72 each on average. These counts move charge from anions to cations, so they compare only between sites with like neighbours, and to about 0.03 electron. In our tests such counts followed large changes of a gradient, but not always those of about 10%.", "Where the asymmetry is near 1, Vzz's sign and axis say little."]}, "run_times": {"this_property": ["r²SCAN single point with electric field gradients (8 atoms, 192 k-points): 19 s on 4 vCPUs (AMD EPYC).", "r²SCAN single point (8 atoms, 192 k-points): 36 s on 4 vCPUs (AMD EPYC).", "Together these used 3.7 vCPU-minutes."]}}